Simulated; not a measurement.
{"formula": "RbTiF4", "space_group": "Cmcm", "property": "effective masses", "method": {"name": "r²SCAN+U without spin–orbit coupling or phonons, as the bare bands' conductivity masses, averaged over each edge's carriers at 300 K", "program": "The DFT code and BoltzTraP2 26.3.1"}, "notes": ["A carrier's mass is the harmonic mean over directions.", "The distance to the next band is the least at one k-point, among the states within 0.1 eV of the edge.", "The moments are held in their order, which a real crystal may have lost at 300 K. Another order, even of nearly the same energy, can halve or double a heavy mass.", "Values are capped at 50 mₑ. A heavier mass is only rough, and the interpolation's noise can make it far too light.", "These masses can depend strongly on the U, and with the same U two codes differed by a quarter in one of our tests. Real carriers in such a crystal may hop as small polarons, which are left out.", "The remaining notes are on the crystal's structure and ground state.", "In our tests on five chlorides and bromides, the gap in r²SCAN with a U was up to 1.5 eV too narrow. We have tested no fluoride, whose gap may be several eV too narrow.", "r²SCAN+U can choose the wrong magnetic order, or give one to a crystal that really has none.", "A U can give moments to a compound with one d electron that really has none, as it does the metal SrVO₃, and VO₂, whose ions really pair."], "caution": "Some of these results are doubtful; see the notes after them.", "structure": {"cell": {"a": 4.076, "b": 12.609, "c": 7.955}, "sites": [["Rb", "4c", 0, 0.2721, 0.25], ["Ti", "4a", 0, 0, 0], ["F", "4b", 0, 0.5, 0], ["F", "4c", 0, 0.0346, 0.25], ["F", "8f", 0, 0.1477, 0.5461]], "relaxed_in": "r²SCAN+U (U = 1.4 eV on Ti)", "starting_structure": "a calculated one, made by putting other elements into a structure from the Materials Project or the Crystallography Open Database and relaxing it with the learned potential PET-OMat"}, "values": {"electron_mass_mₑ": 24, "electron_masses_by_direction_mₑ": {"along a": 14, "along c": 21, "along b": "over 50"}, "electron_density_of_states_mass_mₑ": 30, "effective_density_of_conduction_states_at_300_K_per_cm3": 4.2e+21, "distance_to_the_next_conduction_band_of_its_spin_eV": 0.0, "hole_mass_mₑ": 14, "hole_masses_by_direction_mₑ": {"along a": 9.4, "along c": 10, "along b": "over 50"}, "hole_density_of_states_mass_mₑ": 15, "effective_density_of_valence_states_at_300_K_per_cm3": 1.5e+21, "distance_to_the_next_valence_band_of_its_spin_eV": 0.0}, "ground_state": {"method": "r²SCAN+U", "program": "dft", "energy_above_hull_meV_per_atom": 0, "magnetic_order": "antiferromagnetic"}, "notes_on_the_results": {"notes": ["Electrons: 13.8 mₑ along a, 21.4 along c and 140 along b, with a harmonic mean of 23.8. Their density-of-states mass, with all bands and valleys, is 30.3 mₑ. At the edge's own wavevector, the next band of its spin lies 0.01 eV higher. Among the states within 0.1 eV of the edge, that vertical distance falls to zero.", "Holes: 9.44 mₑ along a, 10.0 along c and over 880 along b, with a harmonic mean of 14.5. Their density-of-states mass, with all bands and valleys, is 15.0 mₑ. At the edge's own wavevector, the next band of its spin lies 0.21 eV lower. Among the states within 0.1 eV of the edge, that vertical distance falls to zero.", "The magnetic cell is twice as large as the crystal's primitive cell. That folds the bands, so the next band can be the same one, brought from another wavevector."], "on_the_method": {"known_error": "We have no test on magnets or on bands as narrow as its electrons' and holes', whose masses depend strongly on the functional and the U, and whose real carriers often hop as small polarons."}}, "run_times": {"this_property": ["r²SCAN+U single point with band energies, 6 runs (24 atoms, 150 k-points, spin-polarised): from 27 s (bands at 48 k-points) to 1.7 min (bands at 320 k-points) on 16 vCPUs (AMD EPYC), summing to 5.2 min.", "BoltzTraP2, band interpolation and Boltzmann transport (24 atoms, 12 bands, 347 irreducible k-points): 5 s on 4 vCPUs (AMD EPYC).", "Together these used 84 vCPU-minutes."]}}